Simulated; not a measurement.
{"formula": "Li2ScNpTe4", "space_group": "P2/m", "property": "Bader charges", "method": {"name": "r²SCAN+rVV10, with Bader's analysis of the density", "program": "our DFT code", "known_error": "In our tests on over 100 crystals, our DFT code's and VASP's mean charges of an element differed by 0.01 e in the median, and by about 0.3 e at most, in perchlorates, where our DFT code's match a calculation with all the electrons."}, "notes": ["A Bader charge is not an oxidation state: in a salt it's usually smaller, and in an alloy it also counts how the atoms share the space.", "Our own script averages the atoms' charges, and gives any maximum of the density on a bond between two like atoms of a non-metal or metalloid to those atoms.", "The values leave out spin–orbit coupling.", "The remaining notes are on the crystal's structure and ground state.", "A partly filled 5f shell has several states in r²SCAN, and a calculation can end in one that is up to 0.1 eV per atom above the lowest, with another gap and another ranking of the magnetic orders.", "The ground state's moments on neptunium are the spins alone, without the orbital moments that spin–orbit coupling brings. The real moments on neptunium, and their order, may be quite different, or they may vanish.", "With spin–orbit coupling a gap in r²SCAN+rVV10 is usually too narrow, so it needn't be nearer the real one than the gap without.", "r²SCAN+rVV10 can choose the wrong magnetic order, or give one to a crystal that really has none."], "caution": "The crystal's structure or ground state is in some doubt; see the notes after the results.", "values": {"mean_charges_e": {"Li": 0.9, "Sc": 1.71, "Np": 1.63, "Te": -1.29}, "mean_basin_volumes_Å3": {"Li": 4.2, "Sc": 12.2, "Np": 23.0, "Te": 44.8}}, "structure": {"cell": {"a": 7.443, "b": 4.288, "c": 7.402, "beta": 109.43}, "sites": [["Li", "1a", 0, 0, 0], ["Li", "1e", 0.5, 0.5, 0], ["Sc", "1f", 0, 0.5, 0.5], ["Np", "1g", 0.5, 0, 0.5], ["Te", "2m", 0.234, 0, 0.7476], ["Te", "2n", 0.2319, 0.5, 0.2433]], "relaxed_in": "r²SCAN+rVV10", "starting_structure": "a calculated one from the Alexandria database"}, "ground_state": {"method": "r²SCAN+rVV10", "program": "our DFT code", "energy_above_hull_meV_per_atom": 33, "magnetic_order": "ferromagnetic"}, "notes_on_the_results": {"notes": ["The remaining notes are on the crystal's structure and ground state.", "In r²SCAN+rVV10, a gap as narrow as this crystal's is often half the real one, or less."]}, "run_times": {"this_property": ["Our DFT code, r²SCAN+rVV10 single point with Bader charges (8 atoms, 168 k-points, spin-polarised): 89 s on 16 vCPUs (Intel Xeon)."]}}